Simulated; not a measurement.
{"series": "addition to dangling bonds, as the cover of the other sites changes (reaction: C₂H₂(g) → C₂H₂*; crystal: Si; face: (001)-2×1; at the two atoms of one dimer (bare Ge and bare Ge))", "what_changes": "the cover of the other sites", "about": "These values are gathered from the members' own records, and the series may have further members that aren't given here. A pair of members is compared in the methods that have both. The methods disagree on it if two put it in opposite orders, each by more than any stated margin, and it's otherwise too close to tell if one is within that margin. Signs are counted likewise. A percentage is null where the mean size is within the margin. Agreement between methods doesn't show that they're right.", "quantities": [{"quantity": "the barrier from the lowest earlier minimum on the surface to the saddle, in eV", "methods_and_checks": [{"for": ["Cl", "H"], "about": "Plane-wave PAW DFT on slabs in the DFT code, with no zero-point terms. A learned potential proposed the structures, r²SCAN+rVV10 converged them, and any other method is a single point on those. This sort of step missed our check against measurements. Against the measured activation energy of acetylene's sticking on Si(001), with zero-point terms added and the lowest of our mechanisms, r²SCAN+rVV10 was 0.50 eV too low (311% of its size). On the same structures the error was 0.48 eV (302%) in HSE06-D3(BJ), 0.41 eV (255%) in rev-vdW-DF2, 0.01 eV (6%) in RPBE. An apparent activation energy of sticking is only a rough measure of the saddle's energy from the gas. RPBE has no dispersion term, so can put a state that dispersion binds, as it does a large adsorbed molecule, far too high. The methods' agreement is therefore also counted without it. A value “on a cluster” is a hybrid's on the slab, corrected to the named method on a cluster that is cut from it, and so isn't independent of that hybrid's."}, {"for": ["none"], "about": "Plane-wave PAW DFT on slabs in the DFT code, with no zero-point terms. A learned potential proposed the structures, r²SCAN+rVV10 converged them, and any other method is a single point on those. This sort of step missed our check against measurements. Against the measured activation energy of acetylene's sticking on Si(001), with zero-point terms added and the lowest of our mechanisms, r²SCAN+rVV10 was 0.50 eV too low (311% of its size). On the same structures the error was 0.48 eV (302%) in HSE06-D3(BJ), 0.41 eV (255%) in rev-vdW-DF2, 0.01 eV (6%) in RPBE. An apparent activation energy of sticking is only a rough measure of the saddle's energy from the gas. RPBE has no dispersion term, so can put a state that dispersion binds, as it does a large adsorbed molecule, far too high. The methods' agreement is therefore also counted without it."}], "members": [{"member": "Cl", "r²SCAN+rVV10": 0.21, "CCSD(T) on a cluster": 0.37, "HSE06-D3(BJ)": 0.27, "rev-vdW-DF2": 0.23, "RPBE": 0.15, "ωB97M-V": 0.45}, {"member": "H", "r²SCAN+rVV10": 0.22, "CCSD(T) on a cluster": 0.42, "HSE06-D3(BJ)": 0.3, "rev-vdW-DF2": 0.24, "RPBE": 0.23, "ωB97M-V": 0.49}, {"member": "none", "r²SCAN+rVV10": 0.21, "HSE06-D3(BJ)": 0.32, "rev-vdW-DF2": 0.23, "RPBE": 0.22}], "agreement": {"margin": 0.03, "all methods but CCSD(T) on a cluster and RPBE": {"on_each_member's_sign": {"agree": 3, "disagree": 0}, "on_each_pair's_order": {"agree": 0, "disagree": 0, "too_close_to_tell": 3}}, "all methods": {"on_each_member's_sign": {"agree": 3, "disagree": 0}, "on_each_pair's_order": {"agree": 0, "disagree": 0, "too_close_to_tell": 3}}, "HSE06-D3(BJ) against r²SCAN+rVV10": {"on_each_member's_sign": {"agree": 3, "disagree": 0}, "on_each_pair's_order": {"agree": 0, "disagree": 0, "too_close_to_tell": 3}, "mean_difference": 0.0833, "mean_absolute_difference_as_percent_of_the_mean_size": 39.1, "mean_absolute_difference_in_changes_between_members_as_percent_of_their_mean_size": null}, "rev-vdW-DF2 against r²SCAN+rVV10": {"on_each_member's_sign": {"agree": 3, "disagree": 0}, "on_each_pair's_order": {"agree": 0, "disagree": 0, "too_close_to_tell": 3}, "mean_difference": 0.02, "mean_absolute_difference_as_percent_of_the_mean_size": 9.4, "mean_absolute_difference_in_changes_between_members_as_percent_of_their_mean_size": null}, "ωB97M-V against r²SCAN+rVV10": {"on_each_member's_sign": {"agree": 2, "disagree": 0}, "on_each_pair's_order": {"agree": 0, "disagree": 0, "too_close_to_tell": 1}, "mean_difference": 0.255, "mean_absolute_difference_as_percent_of_the_mean_size": 118.6, "mean_absolute_difference_in_changes_between_members_as_percent_of_their_mean_size": null}, "RPBE against r²SCAN+rVV10": {"on_each_member's_sign": {"agree": 3, "disagree": 0}, "on_each_pair's_order": {"agree": 0, "disagree": 0, "too_close_to_tell": 3}, "mean_difference": -0.0133, "mean_absolute_difference_as_percent_of_the_mean_size": 12.5, "mean_absolute_difference_in_changes_between_members_as_percent_of_their_mean_size": null}, "CCSD(T) on a cluster against r²SCAN+rVV10": {"on_each_member's_sign": {"agree": 2, "disagree": 0}, "on_each_pair's_order": {"agree": 0, "disagree": 0, "too_close_to_tell": 1}, "mean_difference": 0.18, "mean_absolute_difference_as_percent_of_the_mean_size": 83.7, "mean_absolute_difference_in_changes_between_members_as_percent_of_their_mean_size": null}}}, {"quantity": "the largest rise on the whole way from the reactants to the products, any desorption included, in eV", "methods_and_checks": [{"for": ["Cl", "H"], "about": "Plane-wave PAW DFT on slabs in the DFT code, with no zero-point terms. A learned potential proposed the structures, r²SCAN+rVV10 converged them, and any other method is a single point on those. This sort of step missed our check against measurements. Against the measured activation energy of acetylene's sticking on Si(001), with zero-point terms added and the lowest of our mechanisms, r²SCAN+rVV10 was 0.50 eV too low (311% of its size). On the same structures the error was 0.48 eV (302%) in HSE06-D3(BJ), 0.41 eV (255%) in rev-vdW-DF2, 0.01 eV (6%) in RPBE. An apparent activation energy of sticking is only a rough measure of the saddle's energy from the gas. RPBE has no dispersion term, so can put a state that dispersion binds, as it does a large adsorbed molecule, far too high. The methods' agreement is therefore also counted without it. A value “on a cluster” is a hybrid's on the slab, corrected to the named method on a cluster that is cut from it, and so isn't independent of that hybrid's."}, {"for": ["none"], "about": "Plane-wave PAW DFT on slabs in the DFT code, with no zero-point terms. A learned potential proposed the structures, r²SCAN+rVV10 converged them, and any other method is a single point on those. This sort of step missed our check against measurements. Against the measured activation energy of acetylene's sticking on Si(001), with zero-point terms added and the lowest of our mechanisms, r²SCAN+rVV10 was 0.50 eV too low (311% of its size). On the same structures the error was 0.48 eV (302%) in HSE06-D3(BJ), 0.41 eV (255%) in rev-vdW-DF2, 0.01 eV (6%) in RPBE. An apparent activation energy of sticking is only a rough measure of the saddle's energy from the gas. RPBE has no dispersion term, so can put a state that dispersion binds, as it does a large adsorbed molecule, far too high. The methods' agreement is therefore also counted without it."}], "members": [{"member": "Cl", "r²SCAN+rVV10": 0.21, "CCSD(T) on a cluster": 0.37, "HSE06-D3(BJ)": 0.27, "rev-vdW-DF2": 0.23, "RPBE": 0.15, "ωB97M-V": 0.45}, {"member": "H", "r²SCAN+rVV10": 0.22, "CCSD(T) on a cluster": 0.42, "HSE06-D3(BJ)": 0.3, "rev-vdW-DF2": 0.24, "RPBE": 0.23, "ωB97M-V": 0.49}, {"member": "none", "r²SCAN+rVV10": 0.21, "HSE06-D3(BJ)": 0.32, "rev-vdW-DF2": 0.23, "RPBE": 0.22}], "agreement": {"margin": 0.03, "all methods but CCSD(T) on a cluster and RPBE": {"on_each_member's_sign": {"agree": 3, "disagree": 0}, "on_each_pair's_order": {"agree": 0, "disagree": 0, "too_close_to_tell": 3}}, "all methods": {"on_each_member's_sign": {"agree": 3, "disagree": 0}, "on_each_pair's_order": {"agree": 0, "disagree": 0, "too_close_to_tell": 3}}, "HSE06-D3(BJ) against r²SCAN+rVV10": {"on_each_member's_sign": {"agree": 3, "disagree": 0}, "on_each_pair's_order": {"agree": 0, "disagree": 0, "too_close_to_tell": 3}, "mean_difference": 0.0833, "mean_absolute_difference_as_percent_of_the_mean_size": 39.1, "mean_absolute_difference_in_changes_between_members_as_percent_of_their_mean_size": null}, "rev-vdW-DF2 against r²SCAN+rVV10": {"on_each_member's_sign": {"agree": 3, "disagree": 0}, "on_each_pair's_order": {"agree": 0, "disagree": 0, "too_close_to_tell": 3}, "mean_difference": 0.02, "mean_absolute_difference_as_percent_of_the_mean_size": 9.4, "mean_absolute_difference_in_changes_between_members_as_percent_of_their_mean_size": null}, "ωB97M-V against r²SCAN+rVV10": {"on_each_member's_sign": {"agree": 2, "disagree": 0}, "on_each_pair's_order": {"agree": 0, "disagree": 0, "too_close_to_tell": 1}, "mean_difference": 0.255, "mean_absolute_difference_as_percent_of_the_mean_size": 118.6, "mean_absolute_difference_in_changes_between_members_as_percent_of_their_mean_size": null}, "RPBE against r²SCAN+rVV10": {"on_each_member's_sign": {"agree": 3, "disagree": 0}, "on_each_pair's_order": {"agree": 0, "disagree": 0, "too_close_to_tell": 3}, "mean_difference": -0.0133, "mean_absolute_difference_as_percent_of_the_mean_size": 12.5, "mean_absolute_difference_in_changes_between_members_as_percent_of_their_mean_size": null}, "CCSD(T) on a cluster against r²SCAN+rVV10": {"on_each_member's_sign": {"agree": 2, "disagree": 0}, "on_each_pair's_order": {"agree": 0, "disagree": 0, "too_close_to_tell": 1}, "mean_difference": 0.18, "mean_absolute_difference_as_percent_of_the_mean_size": 83.7, "mean_absolute_difference_in_changes_between_members_as_percent_of_their_mean_size": null}}}, {"quantity": "the saddle's energy from the gas, in eV", "methods_and_checks": [{"for": ["Cl", "H"], "about": "Plane-wave PAW DFT on slabs in the DFT code, with no zero-point terms. A learned potential proposed the structures, r²SCAN+rVV10 converged them, and any other method is a single point on those. This sort of step missed our check against measurements. Against the measured activation energy of acetylene's sticking on Si(001), with zero-point terms added and the lowest of our mechanisms, r²SCAN+rVV10 was 0.50 eV too low (311% of its size). On the same structures the error was 0.48 eV (302%) in HSE06-D3(BJ), 0.41 eV (255%) in rev-vdW-DF2, 0.01 eV (6%) in RPBE. An apparent activation energy of sticking is only a rough measure of the saddle's energy from the gas. RPBE has no dispersion term, so can put a state that dispersion binds, as it does a large adsorbed molecule, far too high. The methods' agreement is therefore also counted without it. A value “on a cluster” is a hybrid's on the slab, corrected to the named method on a cluster that is cut from it, and so isn't independent of that hybrid's."}, {"for": ["none"], "about": "Plane-wave PAW DFT on slabs in the DFT code, with no zero-point terms. A learned potential proposed the structures, r²SCAN+rVV10 converged them, and any other method is a single point on those. This sort of step missed our check against measurements. Against the measured activation energy of acetylene's sticking on Si(001), with zero-point terms added and the lowest of our mechanisms, r²SCAN+rVV10 was 0.50 eV too low (311% of its size). On the same structures the error was 0.48 eV (302%) in HSE06-D3(BJ), 0.41 eV (255%) in rev-vdW-DF2, 0.01 eV (6%) in RPBE. An apparent activation energy of sticking is only a rough measure of the saddle's energy from the gas. RPBE has no dispersion term, so can put a state that dispersion binds, as it does a large adsorbed molecule, far too high. The methods' agreement is therefore also counted without it."}], "members": [{"member": "Cl", "r²SCAN+rVV10": -0.55, "CCSD(T) on a cluster": -0.34, "HSE06-D3(BJ)": -0.53, "rev-vdW-DF2": -0.44, "RPBE": 0.06, "ωB97M-V": -0.36}, {"member": "H", "r²SCAN+rVV10": -0.3, "CCSD(T) on a cluster": -0.03, "HSE06-D3(BJ)": -0.27, "rev-vdW-DF2": -0.21, "RPBE": 0.2, "ωB97M-V": -0.09}, {"member": "none", "r²SCAN+rVV10": -0.4, "HSE06-D3(BJ)": -0.34, "rev-vdW-DF2": -0.29, "RPBE": 0.13}], "agreement": {"margin": 0.03, "all methods but CCSD(T) on a cluster and RPBE": {"on_each_member's_sign": {"agree": 3, "disagree": 0}, "on_each_pair's_order": {"agree": 3, "disagree": 0}}, "all methods": {"on_each_member's_sign": {"agree": 0, "disagree": 3}, "on_each_pair's_order": {"agree": 3, "disagree": 0}}, "HSE06-D3(BJ) against r²SCAN+rVV10": {"on_each_member's_sign": {"agree": 3, "disagree": 0}, "on_each_pair's_order": {"agree": 3, "disagree": 0}, "mean_difference": 0.0367, "mean_absolute_difference_as_percent_of_the_mean_size": 8.8, "mean_absolute_difference_in_changes_between_members_as_percent_of_their_mean_size": 16.0}, "rev-vdW-DF2 against r²SCAN+rVV10": {"on_each_member's_sign": {"agree": 3, "disagree": 0}, "on_each_pair's_order": {"agree": 3, "disagree": 0}, "mean_difference": 0.103, "mean_absolute_difference_as_percent_of_the_mean_size": 24.8, "mean_absolute_difference_in_changes_between_members_as_percent_of_their_mean_size": 8.0}, "ωB97M-V against r²SCAN+rVV10": {"on_each_member's_sign": {"agree": 2, "disagree": 0}, "on_each_pair's_order": {"agree": 1, "disagree": 0}, "mean_difference": 0.2, "mean_absolute_difference_as_percent_of_the_mean_size": 47.1, "mean_absolute_difference_in_changes_between_members_as_percent_of_their_mean_size": 8.0}, "RPBE against r²SCAN+rVV10": {"on_each_member's_sign": {"agree": 0, "disagree": 3}, "on_each_pair's_order": {"agree": 3, "disagree": 0}, "mean_difference": 0.547, "mean_absolute_difference_as_percent_of_the_mean_size": 131.2, "mean_absolute_difference_in_changes_between_members_as_percent_of_their_mean_size": 44.0}, "CCSD(T) on a cluster against r²SCAN+rVV10": {"on_each_member's_sign": {"agree": 1, "disagree": 0, "too_close_to_tell": 1}, "on_each_pair's_order": {"agree": 1, "disagree": 0}, "mean_difference": 0.24, "mean_absolute_difference_as_percent_of_the_mean_size": 56.5, "mean_absolute_difference_in_changes_between_members_as_percent_of_their_mean_size": 24.0}}}, {"quantity": "the adsorption energy, in eV", "methods_and_checks": [{"for": ["Cl", "H"], "about": "Plane-wave PAW DFT on slabs in the DFT code, with no zero-point terms. A learned potential proposed the structures, r²SCAN+rVV10 converged them, and any other method is a single point on those. This sort of step missed our check against measurements. Against the measured activation energy of acetylene's sticking on Si(001), with zero-point terms added and the lowest of our mechanisms, r²SCAN+rVV10 was 0.50 eV too low (311% of its size). On the same structures the error was 0.48 eV (302%) in HSE06-D3(BJ), 0.41 eV (255%) in rev-vdW-DF2, 0.01 eV (6%) in RPBE. An apparent activation energy of sticking is only a rough measure of the saddle's energy from the gas. RPBE has no dispersion term, so can put a state that dispersion binds, as it does a large adsorbed molecule, far too high. The methods' agreement is therefore also counted without it. A value “on a cluster” is a hybrid's on the slab, corrected to the named method on a cluster that is cut from it, and so isn't independent of that hybrid's."}, {"for": ["none"], "about": "Plane-wave PAW DFT on slabs in the DFT code, with no zero-point terms. A learned potential proposed the structures, r²SCAN+rVV10 converged them, and any other method is a single point on those. This sort of step missed our check against measurements. Against the measured activation energy of acetylene's sticking on Si(001), with zero-point terms added and the lowest of our mechanisms, r²SCAN+rVV10 was 0.50 eV too low (311% of its size). On the same structures the error was 0.48 eV (302%) in HSE06-D3(BJ), 0.41 eV (255%) in rev-vdW-DF2, 0.01 eV (6%) in RPBE. An apparent activation energy of sticking is only a rough measure of the saddle's energy from the gas. RPBE has no dispersion term, so can put a state that dispersion binds, as it does a large adsorbed molecule, far too high. The methods' agreement is therefore also counted without it."}], "members": [{"member": "Cl", "r²SCAN+rVV10": -0.75, "CCSD(T) on a cluster": -0.71, "HSE06-D3(BJ)": -0.8, "rev-vdW-DF2": -0.68, "RPBE": -0.09, "ωB97M-V": -0.81}, {"member": "H", "r²SCAN+rVV10": -0.51, "CCSD(T) on a cluster": -0.46, "HSE06-D3(BJ)": -0.57, "rev-vdW-DF2": -0.45, "RPBE": -0.03, "ωB97M-V": -0.58}, {"member": "none", "r²SCAN+rVV10": -0.62, "HSE06-D3(BJ)": -0.66, "rev-vdW-DF2": -0.52, "RPBE": -0.09}], "agreement": {"margin": 0.03, "all methods but CCSD(T) on a cluster and RPBE": {"on_each_member's_sign": {"agree": 3, "disagree": 0}, "on_each_pair's_order": {"agree": 3, "disagree": 0}}, "all methods": {"on_each_member's_sign": {"agree": 2, "disagree": 0, "too_close_to_tell": 1}, "on_each_pair's_order": {"agree": 2, "disagree": 0, "too_close_to_tell": 1}}, "HSE06-D3(BJ) against r²SCAN+rVV10": {"on_each_member's_sign": {"agree": 3, "disagree": 0}, "on_each_pair's_order": {"agree": 3, "disagree": 0}, "mean_difference": -0.05, "mean_absolute_difference_as_percent_of_the_mean_size": 8.0, "mean_absolute_difference_in_changes_between_members_as_percent_of_their_mean_size": 8.3}, "rev-vdW-DF2 against r²SCAN+rVV10": {"on_each_member's_sign": {"agree": 3, "disagree": 0}, "on_each_pair's_order": {"agree": 3, "disagree": 0}, "mean_difference": 0.0767, "mean_absolute_difference_as_percent_of_the_mean_size": 12.2, "mean_absolute_difference_in_changes_between_members_as_percent_of_their_mean_size": 16.7}, "ωB97M-V against r²SCAN+rVV10": {"on_each_member's_sign": {"agree": 2, "disagree": 0}, "on_each_pair's_order": {"agree": 1, "disagree": 0}, "mean_difference": -0.065, "mean_absolute_difference_as_percent_of_the_mean_size": 10.3, "mean_absolute_difference_in_changes_between_members_as_percent_of_their_mean_size": 4.2}, "RPBE against r²SCAN+rVV10": {"on_each_member's_sign": {"agree": 2, "disagree": 0, "too_close_to_tell": 1}, "on_each_pair's_order": {"agree": 2, "disagree": 0, "too_close_to_tell": 1}, "mean_difference": 0.557, "mean_absolute_difference_as_percent_of_the_mean_size": 88.8, "mean_absolute_difference_in_changes_between_members_as_percent_of_their_mean_size": 75.0}, "CCSD(T) on a cluster against r²SCAN+rVV10": {"on_each_member's_sign": {"agree": 2, "disagree": 0}, "on_each_pair's_order": {"agree": 1, "disagree": 0}, "mean_difference": 0.045, "mean_absolute_difference_as_percent_of_the_mean_size": 7.1, "mean_absolute_difference_in_changes_between_members_as_percent_of_their_mean_size": 4.2}}}, {"quantity": "the reaction energy, in eV", "methods_and_checks": [{"for": ["Cl", "H"], "about": "Plane-wave PAW DFT on slabs in the DFT code, with no zero-point terms. A learned potential proposed the structures, r²SCAN+rVV10 converged them, and any other method is a single point on those. This sort of step missed our check against measurements. Against the measured activation energy of acetylene's sticking on Si(001), with zero-point terms added and the lowest of our mechanisms, r²SCAN+rVV10 was 0.50 eV too low (311% of its size). On the same structures the error was 0.48 eV (302%) in HSE06-D3(BJ), 0.41 eV (255%) in rev-vdW-DF2, 0.01 eV (6%) in RPBE. An apparent activation energy of sticking is only a rough measure of the saddle's energy from the gas. RPBE has no dispersion term, so can put a state that dispersion binds, as it does a large adsorbed molecule, far too high. The methods' agreement is therefore also counted without it. A value “on a cluster” is a hybrid's on the slab, corrected to the named method on a cluster that is cut from it, and so isn't independent of that hybrid's."}, {"for": ["none"], "about": "Plane-wave PAW DFT on slabs in the DFT code, with no zero-point terms. A learned potential proposed the structures, r²SCAN+rVV10 converged them, and any other method is a single point on those. This sort of step missed our check against measurements. Against the measured activation energy of acetylene's sticking on Si(001), with zero-point terms added and the lowest of our mechanisms, r²SCAN+rVV10 was 0.50 eV too low (311% of its size). On the same structures the error was 0.48 eV (302%) in HSE06-D3(BJ), 0.41 eV (255%) in rev-vdW-DF2, 0.01 eV (6%) in RPBE. An apparent activation energy of sticking is only a rough measure of the saddle's energy from the gas. RPBE has no dispersion term, so can put a state that dispersion binds, as it does a large adsorbed molecule, far too high. The methods' agreement is therefore also counted without it."}], "members": [{"member": "Cl", "r²SCAN+rVV10": -2.3, "CCSD(T) on a cluster": -2.22, "HSE06-D3(BJ)": -2.34, "rev-vdW-DF2": -1.93, "RPBE": -1.45, "ωB97M-V": -2.23}, {"member": "H", "r²SCAN+rVV10": -2.19, "CCSD(T) on a cluster": -2.13, "HSE06-D3(BJ)": -2.25, "rev-vdW-DF2": -1.86, "RPBE": -1.43, "ωB97M-V": -2.15}, {"member": "none", "r²SCAN+rVV10": -2.02, "HSE06-D3(BJ)": -2.05, "rev-vdW-DF2": -1.68, "RPBE": -1.24}], "agreement": {"margin": 0.03, "all methods but CCSD(T) on a cluster and RPBE": {"on_each_member's_sign": {"agree": 3, "disagree": 0}, "on_each_pair's_order": {"agree": 3, "disagree": 0}}, "all methods": {"on_each_member's_sign": {"agree": 3, "disagree": 0}, "on_each_pair's_order": {"agree": 2, "disagree": 0, "too_close_to_tell": 1}}, "HSE06-D3(BJ) against r²SCAN+rVV10": {"on_each_member's_sign": {"agree": 3, "disagree": 0}, "on_each_pair's_order": {"agree": 3, "disagree": 0}, "mean_difference": -0.0433, "mean_absolute_difference_as_percent_of_the_mean_size": 2.0, "mean_absolute_difference_in_changes_between_members_as_percent_of_their_mean_size": 10.7}, "rev-vdW-DF2 against r²SCAN+rVV10": {"on_each_member's_sign": {"agree": 3, "disagree": 0}, "on_each_pair's_order": {"agree": 3, "disagree": 0}, "mean_difference": 0.347, "mean_absolute_difference_as_percent_of_the_mean_size": 16.0, "mean_absolute_difference_in_changes_between_members_as_percent_of_their_mean_size": 14.3}, "ωB97M-V against r²SCAN+rVV10": {"on_each_member's_sign": {"agree": 2, "disagree": 0}, "on_each_pair's_order": {"agree": 1, "disagree": 0}, "mean_difference": 0.055, "mean_absolute_difference_as_percent_of_the_mean_size": 2.4, "mean_absolute_difference_in_changes_between_members_as_percent_of_their_mean_size": 27.3}, "RPBE against r²SCAN+rVV10": {"on_each_member's_sign": {"agree": 3, "disagree": 0}, "on_each_pair's_order": {"agree": 2, "disagree": 0, "too_close_to_tell": 1}, "mean_difference": 0.797, "mean_absolute_difference_as_percent_of_the_mean_size": 36.7, "mean_absolute_difference_in_changes_between_members_as_percent_of_their_mean_size": 32.1}, "CCSD(T) on a cluster against r²SCAN+rVV10": {"on_each_member's_sign": {"agree": 2, "disagree": 0}, "on_each_pair's_order": {"agree": 1, "disagree": 0}, "mean_difference": 0.07, "mean_absolute_difference_as_percent_of_the_mean_size": 3.1, "mean_absolute_difference_in_changes_between_members_as_percent_of_their_mean_size": 18.2}}}]}